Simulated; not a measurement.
{"formula": "K3LaY2Te6", "space_group": "C2/m", "property": "band gap", "method": {"name": "HSE06, without phonons or spin–orbit coupling, but for the values that name the coupling", "program": "dft", "known_error": "In our tests on 150 semiconductors to which it gave 1 to 4 eV, HSE06 missed the measured gap by 0.3 eV on average, and was up to about 1 eV too narrow in ionic ones."}, "notes": ["HSE06's band edges were sought on its k-mesh, at points where the ground state's bands lie at or near their edges, and where its own levels pointed to a narrower gap. So a place that symmetry doesn't fix is usually taken from those bands, and is only rough.", "The change that spin–orbit coupling makes to the gap is from HSE06 made self-consistent with it.", "In our tests on 16 gaps under 4 eV, HSE06 with the coupling was 0.2 eV narrower than measured on average, and it can be 1 eV narrower in an ionic crystal.", "Coordinates of k are in the reciprocal axes of the conventional cell."], "structure": {"cell": {"a": 7.86, "b": 13.617, "c": 8.511, "beta": 107.97}, "sites": [["K", "2a", 0, 0, 0], ["K", "4g", 0, 0.3368, 0], ["La", "2d", 0, 0.5, 0.5], ["Y", "4h", 0, 0.1672, 0.5], ["Te", "4i", 0.2268, 0, 0.7138], ["Te", "8j", 0.244, 0.3279, 0.7151]], "relaxed_in": "r²SCAN+rVV10", "starting_structure": "a calculated one from the Alexandria database"}, "values": {"band_gap_eV": 2.06, "gap_type": "indirect", "valence_top_at": "Γ", "conduction_bottom_at": "zone-boundary point k = (0, 1, 0)", "least_direct_gap_eV": 2.61, "least_direct_gap_at": "near k = (0, 0.84, 0)", "band_gap_with_spin_orbit_eV": 1.75, "least_direct_gap_with_spin_orbit_eV": 2.47}, "ground_state": {"method": "r²SCAN+rVV10", "program": "dft", "energy_above_hull_meV_per_atom": 4, "band_gap_eV": 1.71, "band_gap_with_spin_orbit_eV": 1.44, "magnetic_order": "none"}, "run_times": {"this_property": ["HSE06 single point with band energies, 2 runs (12 atoms): 16 s (12 k-points, bands at 1 k-point) and 19 s (3×3×3 k-mesh, bands at 8 k-points) on 16 vCPUs (AMD EPYC).", "HSE06+SOC single point with band energies (12 atoms, 12 k-points, bands at 1 k-point): 52 s on 32 vCPUs (Intel Xeon).", "Together these used 37 vCPU-minutes."]}}